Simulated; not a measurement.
{"formula": "PtSe2", "space_group": "P-3m1", "property": "an insulator's quasiparticle gap, with spin–orbit coupling", "method": {"name": "G₀W₀ with spin–orbit coupling, starting from the crystal as relaxed in r²SCAN", "program": "dft", "run_in": "G₀W₀ with spin–orbit coupling", "as_run": ["G₀W₀ from r²SCAN, by the DFT code, on the structure that r²SCAN relaxed in the DFT code, with the screening's full dependence on frequency and without phonons. Each band edge is then moved as spin–orbit coupling moves it in r²SCAN."], "by_quantity": ["band gap, least direct gap: G₀W₀ from r²SCAN, plus r²SCAN's shift by spin–orbit coupling"], "in_general": "One step of many-body perturbation theory corrects the band edges, usually r²SCAN's. With elements beyond Ni, each then moves as spin–orbit coupling moves it in r²SCAN. Excitons and phonons are left out. On 23 heavy-atom crystals it missed measured gaps by 0.2 eV on average and 0.9 at worst, mostly too wide. Beyond those, CsF's was 0.8 too narrow. Those tests extrapolated the basis, where this calculation takes the DFT code's correction for it, and their errors needn't hold where compact d or f levels form a band edge. The DFT code calculates the quasiparticle levels, and r²SCAN's with and without the coupling. Our own scripts extrapolate the first in k-points, apply the DFT code's correction for the incomplete basis, interpolate them onto the crystal's denser bands, and add the coupling's effect.", "caveats": ["No parameter was fitted to measurement, but r²SCAN is G₀W₀'s usual start here because it came nearest to measured gaps in tests, which may have included this crystal."]}, "notes": ["G₀W₀ from r²SCAN, by the DFT code, on the structure that r²SCAN relaxed in the DFT code, with the screening's full dependence on frequency and without phonons. Each band edge is then moved as spin–orbit coupling moves it in r²SCAN."], "caution": "Some of these results are doubtful; see the notes after them.", "values": {"band_gap_by_G₀W₀_plus_r²SCAN's_shift_by_spin–orbit_coupling_in_eV": 0.81, "least_direct_gap_by_G₀W₀_plus_r²SCAN's_shift_by_spin–orbit_coupling_in_eV": 1.19, "excess_of_the_least_direct_gap_over_the_band_gap_by_G₀W₀_plus_r²SCAN's_shift_by_spin–orbit_coupling_in_eV": 0.38}, "structure": {"cell": {"a": 3.717, "c": 5.831}, "sites": [["Pt", "1a", 0, 0, 0], ["Se", "2d", "1/3", "2/3", 0.2249]], "relaxed_in": "r²SCAN", "starting_structure": "a measured one from the Crystallography Open Database"}, "notes_on_the_results": {"notes": ["Band gap in G₀W₀, with spin–orbit coupling: 0.81 eV, indirect, from a point near k = (0.01, 0.09, 0.01) to a point near k = (0, 0.27, 0.31). The least direct gap is 1.19 eV, at a point near k = (0, 0.25, 0.27). Here k is in the reciprocal axes of the conventional cell. Without the coupling the band gap is 0.82 eV. The steps and the error that follow are of that gap.", "In r²SCAN, G₀W₀'s two edge states lie 0.56 eV apart. With bare exact exchange in place of r²SCAN's exchange and correlation they would lie 4.6 eV apart, so screening takes back 3.8 eV. The quasiparticles' weights Z are 0.74 at the top and 0.76 at the bottom.", "Convergence: 243 k-points, with the screening and the empty bands cut off at 100 eV, give an unconverged 1.02 eV between the final edge states. Extrapolating the mesh, from 108 and 243 points, changes that by +0.01 eV. The DFT code's own correction for the incomplete basis, taken from two further runs on that finer mesh, one without it and one with it and with the program's own choice of bands and screening cutoff, changes those states' separation by −0.21 eV. An edge lies between the mesh's points, where the correction is interpolated. The numerical error is about ±0.25 eV, mostly from the basis. That error's share from the basis isn't measured for this crystal, but is taken as 40% of the correction, and at least 0.25 eV.", "The compact d levels of Pt converge very slowly with the basis in GW, so where they form a band edge, the gap rests on the DFT code's correction for that basis, and may be off by a few tenths of an eV. But its accuracy isn't established for Pt, where the error may be larger."], "on_the_method": {"caveats": ["The compact d levels of Pt converge very slowly with the basis in GW, so where they form a band edge, the gap rests on the DFT code's correction for that basis, and may be off by a few tenths of an eV. But its accuracy isn't established for Pt, where the error may be larger.", "An edge lies between the mesh's points, where the correction is interpolated. The numerical error is about ±0.25 eV, mostly from the basis. That error's share from the basis isn't measured for this crystal, but is taken as 40% of the correction, and at least 0.25 eV."], "uncertainty_of_the_calculation": {"band gap": "0.25 eV"}}}, "run_times": {"this_calculation": ["G₀W₀@r²SCAN quasiparticle energies with their ground state (3 atoms, 108 k-points, 183 bands, 100 eV screening cutoff): 62 s on 4 vCPUs (AMD EPYC).", "G₀W₀@r²SCAN quasiparticle energies with their ground state (3 atoms, 243 k-points, 183 bands, 100 eV screening cutoff): 3.2 min on 16 vCPUs (Intel Xeon).", "G₀W₀@r²SCAN quasiparticle energies without the basis correction, with their ground state (3 atoms, 243 k-points, 183 bands, 100 eV screening cutoff): 37 s on 4 vCPUs (Intel Xeon).", "G₀W₀@r²SCAN quasiparticle energies with the basis correction, with their ground state (3 atoms, 243 k-points, 131 bands, 100 eV screening cutoff): 41 s on 4 vCPUs (Intel Xeon).", "r²SCAN single point with band energies, 2 runs (3 atoms, 450 k-points): 3 s (bands at 42 k-points) and 3 s (bands at 5 k-points) on 4 vCPUs (AMD EPYC).", "r²SCAN+SOC single point with band energies (3 atoms, 243 k-points, with a search for the band edges over many further k-points): 42 s on 4 vCPUs (AMD EPYC).", "Together these used 65 vCPU-minutes."]}}